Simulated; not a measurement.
{"formula": "SrMgSi", "space_group": "Pnma", "property": "point defect", "of": {"defect": "N on Si's site"}, "method": {"name": "r²SCAN supercell at one k-point, searched from several starting structures in PBEsol, corrected for its size, and set against HSE06's band edges", "program": "VASP 6.6.1, with our DFT code for the band edges and the permittivity, and pydefect 0.10.1 for the correction"}, "notes": ["Aligned by the mean electrostatic potential, HSE06's valence-band top lies 0.16 eV below r²SCAN's, and its conduction-band bottom 0.04 eV below r²SCAN's, whose gap is 0.23 eV with the supercell's settings. Unless it is said below, a deep level stays put while those edges move, so its depth changes by that edge's shift.", "N₂ is taken as no richer than at 1000 K and 1 bar, and all else is at 0 K.", "The remaining notes are on the crystal's structure and ground state.", "A real form can lie above another if it is made at high pressure or temperature. DFT can also misrank two forms, as r²SCAN puts rutile above anatase, and hcp Co above bcc."], "caution": "Some of these results are doubtful; see the notes after them.", "structure": {"cell": {"a": 7.82, "b": 4.597, "c": 8.476}, "sites": [["Sr", "4c", 0.0139, 0.25, 0.1843], ["Mg", "4c", 0.1427, 0.25, 0.5646], ["Si", "4c", 0.2824, 0.25, 0.8923]], "relaxed_in": "r²SCAN", "starting_structure": "a calculated one from the Materials Project"}, "values": {"host_band_gap_eV": 0.35, "stable_charges": [1, 0], "transition_levels": [{"charges": "+1/0", "above_valence_band_eV": 0.24, "below_conduction_band_eV": 0.11}], "formation_energy_with_fermi_level_at_valence_band_top_eV": {"+1": 1.66, "0": 1.91, "-1": 2.56}, "formation_energy_with_fermi_level_in_mid_gap_eV": 1.84, "growth_for_these_energies": {"favours_the_defect": "most", "chemical_potentials_from_elements_at_0_K_eV": {"N": -2.25, "Si": -1.18}, "in_equilibrium_with": ["solid SrMg₂ from the Materials Project", "solid Sr₂Si from the Materials Project", "solid SrMg₃SiN₄ from the Materials Project"]}, "unpaired_electrons": {"+1": 0, "0": 1}}, "ground_state": {"method": "r²SCAN", "program": "our DFT code", "energy_above_hull_meV_per_atom": 12, "magnetic_order": "none"}, "notes_on_the_results": {"notes": ["Charges from +1 to −1 were calculated, in a supercell of 48 atoms whose images lie 11.5 Å apart. There, at one mean-value k-point, away from Γ, VASP relaxed eleven defect structures with PBEsol, and then, with r²SCAN, the best at each charge that the defect held. A relaxation stops, often at its first step in the second functional, once it is predicted to gain under 4 meV more in the first or 8 meV in the second, and that gain is counted. One that runs out of steps may have up to 50 meV left. The size correction (after Kumagai and Oba) uses a static permittivity of 24 to 30 by axis, from our DFT code's perturbation theory with r²SCAN. That functional gives this crystal a direct gap of only 0.27 eV, so the permittivity is a rough one, from a coarse k-mesh that avoids the points of high symmetry.", "No negative state was found to be stable in the gap (though the crossing (0/−1) lies only 0.30 eV inside the conduction band).", "At a charge of +1, it has 3 Mg at 2.12 to 2.16 Å and 2 Sr at 2.62 to 2.76 Å, where Si had 4 Mg at 2.79 to 2.98 Å and 5 Sr at 3.25 to 3.33 Å (of which 4 Sr are now 3.94 to 4.22 Å away and 1 Mg is now 4.61 Å away), and lies 1.3 Å off the site. At a charge of 0, with one unpaired electron and 38% of the atoms' spin on one N and one Mg, it has 3 Mg at 2.10 to 2.15 Å and 2 Sr at 2.60 to 2.67 Å, where Si had 4 Mg at 2.79 to 2.98 Å and 5 Sr at 3.25 to 3.33 Å (of which 4 Sr are now 3.96 to 4.27 Å away and 1 Mg is now 4.57 Å away), and lies 1.4 Å off the site.", "At a charge of −1, where it isn't stable, the last carriers may be the band's own, which only so small a cell holds near the defect. Only the nearest neighbours are listed, so longer bonds may be left out.", "The remaining notes are on the crystal's structure and ground state.", "The crystal lies 12 meV per atom above another structure of this formula, one built by analogy with a form of BaMgSi, in space group P4/nmm.", "In r²SCAN, a gap as narrow as this crystal's is often half the real one, or less."], "on_the_method": {"known_error": "Twenty donors' levels were 0.15 eV from measured ones on average, but the seven deeper than 0.1 eV were 0.4 off and the worst 1.4; formation energies were 0.5 eV off for Schottky and Frenkel pairs, nearly all in halides, and a like calculation of neutral oxygen vacancies was 0.8 eV off."}}, "run_times": {"this_property": ["Our DFT code, r²SCAN single point (12 atoms, 45 k-points): 5 s on 4 vCPUs (AMD EPYC).", "Our DFT code, HSE06 single point with band energies, 2 runs (12 atoms, 54 k-points, bands at 4 k-points): 80 to 91 s each on 16 vCPUs (Intel Xeon).", "Our DFT code, r²SCAN single point with band energies (12 atoms, 72 k-points, bands at 4 k-points): 7 s on 4 vCPUs (AMD EPYC).", "Our DFT code, r²SCAN DFPT permittivity and Born charges with their ground state (12 atoms, 45 k-points): 98 s on 16 vCPUs (Intel Xeon).", "Our DFT code, r²SCAN DFPT Γ-point phonons with their ground state (12 atoms, 45 k-points): 7.0 min on 16 vCPUs (Intel Xeon).", "pydefect, finite-size charge corrections, 10 runs: 2 to 3 s each on 4 vCPUs, summing to 23 s.", "Its runs, timed or not, include those on the perfect crystal, and any on an element, but not those behind its hull of competing phases."]}}